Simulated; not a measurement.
{"formula": "Na4Tb3ScS8", "space_group": "R-3m", "property": "refractive index and optical absorption", "method": {"name": "r²SCAN by independent particles, moved to HSE06's gap, without excitons, local fields, phonons or spin–orbit coupling", "program": "our DFT code", "known_error": "We have no test with 4f electrons held in the core, and in our tests on 54 other crystals with direct gaps over 1.2 eV, it missed the refractive index measured below the gap by 3% on average."}, "notes": ["The 4f electrons of Tb are held in the core, so every transition from or to them is missing, and the real crystal can absorb light below these onsets.", "The onsets share the error of HSE06's gap. In our tests on six semiconductors with 4f electrons in the core, HSE06's gap was narrower than the measured one, mostly an edge of absorption, by 0.35 eV on average and by up to 0.6.", "The remaining notes are on the crystal's structure and ground state.", "Tb is calculated as trivalent, with its 4f electrons held in the core, so their moment and levels are left out. Its PAW file is pslibrary's, regenerated with an added f projector that was set by agreement with VASP.", "The gap in r²SCAN is usually too narrow, but the 4f levels that are left out, above all Pr's and Tb's, can really lie inside a wide gap, and make the real one narrower still."], "structure": {"cell": {"a": 7.872, "c": 19.826}, "sites": [["Na", "3a", 0, 0, 0], ["Na", "9e", 0.5, 0, 0], ["Tb", "9d", 0.5, 0, 0.5], ["Sc", "3b", 0, 0, 0.5], ["S", "6c", 0, 0, 0.2438], ["S", "18h", 0.1607, 0.8393, 0.5748]], "relaxed_in": "r²SCAN", "starting_structure": "a calculated one from the Alexandria database"}, "values": {"refractive_index_at_long_wavelengths": 2.25, "electronic_permittivity": 5.07, "refractive_index_at_589_nm": 2.37, "refractive_index_at_589_nm_by_polarisation": {"across c": 2.43, "along c": 2.26}, "birefringence_at_long_wavelengths": 0.13, "birefringence_at_589_nm": 0.166, "abbe_number": 14, "onset_of_direct_absorption_at_1_per_μm_eV": 3.64, "onset_above_band_gap_eV": 0.66, "onset_of_direct_absorption_at_10_per_μm_eV": 3.88, "direct_absorption_at_589_nm_per_μm": 0, "efficiency_of_an_ideal_solar_cell_0.5_μm_thick_by_direct_absorption_percent": 1.2}, "ground_state": {"method": "r²SCAN", "program": "our DFT code", "energy_above_hull_meV_per_atom": 11, "magnetic_order_without_4f_moments": "none"}, "notes_on_the_results": {"notes": ["Every transition is moved up by 0.60 eV, which makes the least direct gap 2.98 eV, as in HSE06. That is also its band gap. The calculated cell is nearly 4 copies of a smaller one, whose bands it folds together, so the least direct gap here may be an indirect gap of that smaller cell.", "The transition across r²SCAN's least direct gap, at Γ in this cell's folded zone, is forbidden or nearly so: its Kane energy 2|p|²/m is under 0.01 eV. The first transition at that point whose mean Kane energy is 1 eV or more lies 0.84 eV higher.", "Direct absorption that is under 1 per μm, but can still matter in a thick piece, begins at the least direct gap of 2.98 eV.", "Some polarisation reaches 1 per μm at 3.55 eV, and at 3.85 eV all of them do, a spread of 0.30 eV. By axis, it is first reached at 3.55 eV across c and 3.85 eV along c.", "Up to 10 eV, the mean ε₂, smoothed by 0.1 eV, has peaks of 7.8 at 4.3 eV and 8.0 at 7.5 eV.", "Sunlight (AM1.5G) offers 2.0 mA/cm² above the band gap of 2.98 eV, of which a film 500 nm thick on a mirror, with no reflection at its front, absorbs 0.5. With only the radiative loss of a perfect absorber with that gap, a film's efficiency would be 1.2%."]}, "run_times": {"this_property": ["Our DFT code, HSE06 single point with band energies (16 atoms, 3×3×3 k-mesh, bands at 3 k-points): 3.3 min on 16 vCPUs (Intel Xeon).", "Our DFT code, r²SCAN single point with independent-particle optics (16 atoms, 4×4×4 k-mesh, 151 bands, k·p interpolation between the k-points): 87 s on 4 vCPUs (Intel Xeon).", "Our DFT code, r²SCAN single point with independent-particle optics (16 atoms, 4×4×4 k-mesh, 1 k-point for the optics, 47 empty bands): 27 s on 4 vCPUs (Intel Xeon).", "Together these used 61 vCPU-minutes."]}}